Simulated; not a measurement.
{"formula": "Ag2HgSiTe2Se2", "space_group": "Fmm2", "property": "effective masses", "method": {"name": "r²SCAN+rVV10 without spin–orbit coupling or phonons, as the bare bands' conductivity masses, averaged over each edge's carriers at 300 K", "program": "The DFT code and BoltzTraP2 26.3.1"}, "notes": ["A carrier's mass is the harmonic mean over directions.", "The distance to the next band is the least at one k-point, among the states within 0.1 eV of the edge.", "Spin–orbit coupling on its heavy atoms can change the masses markedly.", "Coordinates of k are in the reciprocal axes of the conventional cell.", "The remaining notes are on the crystal's structure and ground state.", "r²SCAN+rVV10 puts Cu's and Ag's filled d levels too high, so such a compound's gap is typically 0.6 to 1.1 eV too narrow, and can close."], "caution": "Some of these results are doubtful; see the notes after them.", "values": {"electron_mass_mₑ": 0.099, "electron_masses_by_direction_mₑ": {"along b": 0.072, "along a": 0.11, "along c": 0.14}, "electron_density_of_states_mass_mₑ": 0.092, "effective_density_of_conduction_states_at_300_K_per_cm3": 7e+17, "conduction_bottom_at": "Γ", "distance_to_the_next_conduction_band_eV": 1.47, "hole_mass_mₑ": 0.58, "hole_masses_by_direction_mₑ": {"along a": 0.24, "along b": 1.1, "along c": 5.2}, "hole_density_of_states_mass_mₑ": 0.99, "effective_density_of_valence_states_at_300_K_per_cm3": 2.5e+19, "valence_top_at": "zone-boundary point k = (1, 0, 0)", "distance_to_the_next_valence_band_eV": 0.57}, "structure": {"cell": {"a": 8.542, "b": 8.739, "c": 12.099}, "sites": [["Ag", "8b", 0.25, 0.25, 0], ["Hg", "4a", 0, 0, 0.2464], ["Si", "4a", 0, 0, 0.7229], ["Te", "8c", 0, 0.2215, 0.8571], ["Se", "8d", 0.2218, 0, 0.617]], "relaxed_in": "r²SCAN+rVV10", "starting_structure": "a calculated one from the Open Quantum Materials Database"}, "ground_state": {"method": "r²SCAN+rVV10", "program": "dft", "energy_above_hull_meV_per_atom": 77, "magnetic_order": "none"}, "notes_on_the_results": {"notes": ["The gap of these bands, 0.14 eV, is well under HSE06's with spin–orbit coupling, 0.62, so a light band's mass is probably too light."], "on_the_method": {"known_error": "These bands' gap is far from HSE06's, which our tests don't cover, and a light band's mass can then be off by a factor of two or more."}}, "run_times": {"this_property": ["r²SCAN+rVV10 single point with band energies (8 atoms, 5×5×5 k-mesh, bands at 48 k-points): 23 s on 4 vCPUs (AMD EPYC).", "r²SCAN+rVV10 single point with band energies, 5 runs (8 atoms, 5×5×5 k-mesh): from 16 s (bands at 252 k-points) to 28 s (bands at 320 k-points) on 16 vCPUs (AMD EPYC), summing to 1.9 min.", "BoltzTraP2, band interpolation and Boltzmann transport (8 atoms, 3 bands, 755 irreducible k-points): 33 s on 4 vCPUs (AMD EPYC).", "Together these used 34 vCPU-minutes."]}}